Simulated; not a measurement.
{"formula": "MoNiB", "space_group": "P2_1/m", "property": "relaxed structure and formation energy", "method": {"name": "r²SCAN", "program": "dft", "known_error": "On alloys and other crystals with few anions or none in our tests, it missed measured formation enthalpies by 0.05 eV per atom and volumes by 1.5% on average. Its competing phases and elements may have used any of our builds. Put on one zero, their energies agreed within 0.13 meV per atom in nine of ten, but about one magnetic run in fifty ended in another state."}, "notes": ["A learned potential took the relaxation's first steps, and DFT finished it. No distortion of lower symmetry was looked for, except any that an order of spins or orbitals brings, so the crystal may be unstable against one.", "The hull is built from a list of measured and predicted phases of these elements, in the same method. Most of those were relaxed by a learned potential and then loosely by DFT, which in a few left the potential's cell as it was.", "In our tests the cohesive energies of 22 transition metals missed by 0.4 eV per atom on average, and a compound carries its elements' errors in proportion.", "The states at the Fermi level are averaged over about 0.1 eV.", "A label such as Mo1 counts that element's sites, in the structure's order.", "The formation energy is relative to bcc Mo, ferromagnetic fcc Ni and α-rhombohedral B."], "structure": {"cell": {"a": 5.749, "b": 3.242, "c": 9.882, "beta": 90.23}, "sites": [["Mo", "2e", 0.0286, 0.25, 0.2118], ["Mo", "2e", 0.5299, 0.25, 0.1155], ["Mo", "2e", 0.6442, 0.25, 0.4223], ["Ni", "2e", 0.0075, 0.25, 0.5867], ["Ni", "2e", 0.1484, 0.25, 0.962], ["Ni", "2e", 0.6346, 0.25, 0.7003], ["B", "2e", 0.2302, 0.25, 0.4141], ["B", "2e", 0.2681, 0.25, 0.7483], ["B", "2e", 0.7683, 0.25, 0.911]], "relaxed_in": "r²SCAN", "before_relaxation": {"source": "a calculated one from the Alexandria database", "space_group": "P2_1/m", "cell": {"a": 5.792, "b": 3.262, "c": 9.96, "beta": 90.23}, "sites": [["Mo", "2e", 0.0285, 0.25, 0.2119], ["Mo", "2e", 0.53, 0.25, 0.1166], ["Mo", "2e", 0.6443, 0.25, 0.4215], ["Ni", "2e", 0.0074, 0.25, 0.5869], ["Ni", "2e", 0.149, 0.25, 0.9625], ["Ni", "2e", 0.6353, 0.25, 0.7], ["B", "2e", 0.2315, 0.25, 0.4147], ["B", "2e", 0.2675, 0.25, 0.7483], ["B", "2e", 0.7661, 0.25, 0.911]]}}, "values": {"formation_energy_eV_per_atom": -0.366, "energy_above_hull_meV_per_atom": 54, "cohesive_energy_eV_per_atom": 5.86, "band_gap_eV": 0.0, "states_at_fermi_level_per_eV_per_atom": 0.61, "unenhanced_sommerfeld_coefficient_mJ_per_K2_per_mol_of_atoms": 1.45, "density_g_per_cm3": 8.95, "volume_Å3_per_atom": 10.23, "magnetic_order": "none", "dimensions_of_bonding": 3, "is_polar": false, "nearest_neighbours_Å": {"Ni–B": 2.1, "Mo–B": 2.31}, "neighbours": {"Mo1": "5 B (1 at 2.31, 2 at 2.34 and 2 at 2.39 Å), 7 Ni (3 at 2.57, 2 at 2.58 and 2 at 2.67 Å) and 3 Mo (1 at 3.02 and 2 at 3.04 Å)", "Mo2": "5 B (2 at 2.37, 2 at 2.40 and 1 at 2.45 Å), 5 Ni (2 at 2.58, 2 at 2.62 and 1 at 2.66 Å) and 5 Mo at 2.82 to 3.10 Å", "Mo3": "5 B (1 at 2.38, 2 at 2.39 and 2 at 2.40 Å), 6 Ni (4 at 2.58, 1 at 2.64 and 1 at 2.75 Å) and 4 Mo (2 at 2.79, 1 at 3.04 and 1 at 3.10 Å)", "Ni1": "4 B (2 at 2.12, 1 at 2.14 and 1 at 2.19 Å), 3 Ni (2 at 2.36 and 1 at 2.42 Å) and 5 Mo (4 at 2.58 and 1 at 2.64 Å) [NiB₄ tetrahedron, angles 100 to 116°]", "Ni2": "4 B (2 at 2.10, 1 at 2.22 and 1 at 2.24 Å), 2 Ni at 2.47 Å and 6 Mo (3 at 2.57, 2 at 2.58 and 1 at 2.66 Å) [NiB₄ tetrahedron, angles 95 to 120°]", "Ni3": "4 B (2 at 2.13, 1 at 2.16 and 1 at 2.22 Å), 1 Ni at 2.42 Å and 7 Mo at 2.58 to 2.75 Å [NiB₄ tetrahedron, angles 97 to 118°]", "B1": "5 Ni (2 at 2.12, 2 at 2.13 and 1 at 2.14 Å) and 4 Mo (1 at 2.31, 1 at 2.38 and 2 at 2.40 Å)", "B2": "3 Ni (1 at 2.16, 1 at 2.19 and 1 at 2.22 Å) and 6 Mo (4 at 2.39 and 2 at 2.40 Å) [BNi₃Mo₆ tricapped trigonal prism]", "B3": "4 Ni (2 at 2.10, 1 at 2.22 and 1 at 2.24 Å) and 5 Mo (2 at 2.34, 2 at 2.37 and 1 at 2.45 Å)"}, "lowest_mixture_of_other_formulas": [{"formula": "Mo2NiB2", "space_group": "Immm", "share_of_atoms": 0.833, "formation_energy_eV_per_atom": -0.504, "structure_is_from": "the Materials Project"}, {"formula": "Ni", "share_of_atoms": 0.167}], "energy_above_that_mixture_meV_per_atom": 54}, "notes_on_the_results": {"notes": ["Another structure of this formula, one built by analogy with a form of MoCoB, in space group Pnma, lies 39 meV per atom below the crystal. That structure has a formation energy of −0.404 eV per atom and 10.2 Å³ per atom, and is listed with 12 atoms in its primitive cell. On its own mesh of k-points, that structure's gap is zero in r²SCAN.", "No lower state came from starting with parallel or opposed spins."]}, "run_times": {"relaxation_and_ground_state": ["The learned potential PET-OMat, first guess at the structure, which DFT may not use (18 atoms): 8 s on 4 vCPUs (Intel Xeon).", "r²SCAN single point (18 atoms, 60 k-points, spin-polarised): 31 s on 4 vCPUs (Intel Xeon).", "r²SCAN single point, 12 runs (18 atoms): from 9 s (480 k-points) to 35 s (180 k-points, spin-polarised, light settings) on 16 vCPUs, summing to 4.3 min.", "r²SCAN relaxation (18 atoms, 210 k-points, 6 steps): 19 s on 16 vCPUs (Intel Xeon).", "r²SCAN single point with band energies (18 atoms, 240 k-points, bands at 332 k-points): 15 s on 16 vCPUs (AMD EPYC).", "Together these used 80 vCPU-minutes."]}}